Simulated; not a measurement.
{"series": "exchange with a surface group, as the crystal changes (reaction: SiH₂Cl₂(g) + H* → SiH₂Cl* + HCl(g); face: (0001); cover of the other sites: H)", "what_changes": "the crystal", "about": "These values are gathered from the members' own records, and the series may have further members that aren't given here. A pair of members is compared in the methods that have both. The methods disagree on it if two put it in opposite orders, each by more than any stated margin, and it's otherwise too close to tell if one is within that margin. Signs are counted likewise. A percentage is null where the mean size is within the margin. Agreement between methods doesn't show that they're right.", "quantities": [{"quantity": "the barrier from the lowest earlier minimum on the surface to the saddle, in eV", "methods_and_checks": [{"for": ["4H-SiC, at a surface Si atom"], "about": "Plane-wave PAW DFT on slabs in the DFT code, with no zero-point terms. A learned potential proposed the structures, r²SCAN+rVV10 converged them, and any other method is a single point on those. This sort of step hasn't been checked against measurements. Where 17 of our saddles' energies from the gas were set against experiments, mostly for small molecules on silicon and metals, r²SCAN+rVV10 was off by 0.38 eV on average (70% of their mean size), and too low in 16. On the same structures the error was 0.30 eV (55%) in rev-vdW-DF2, 0.28 eV (51%) in RPBE. RPBE has no dispersion term, so can put a state that dispersion binds, as it does a large adsorbed molecule, far too high. The methods' agreement is therefore also counted without it. A value “on a cluster” is a hybrid's on the slab, corrected to the named method on a cluster that is cut from it, and so isn't independent of that hybrid's."}, {"for": ["GaN, at a surface Ga atom, with one top atom in four uncovered", "InN, at a surface In atom, with one top atom in four uncovered"], "about": "Plane-wave PAW DFT on slabs in the DFT code, with no zero-point terms. A learned potential proposed the structures, r²SCAN+rVV10 converged them, and any other method is a single point on those. This sort of step hasn't been checked against measurements. Where 17 of our saddles' energies from the gas were set against experiments, mostly for small molecules on silicon and metals, r²SCAN+rVV10 was off by 0.38 eV on average (70% of their mean size), and too low in 16. On the same structures the error was 0.30 eV (55%) in rev-vdW-DF2, 0.28 eV (51%) in RPBE. RPBE has no dispersion term, so can put a state that dispersion binds, as it does a large adsorbed molecule, far too high. The methods' agreement is therefore also counted without it."}], "members": [{"member": "4H-SiC, at a surface Si atom", "r²SCAN+rVV10": 3.01, "CCSD(T) on a cluster": 3.35, "HSE06-D3(BJ)": 2.88, "rev-vdW-DF2": 2.87, "RPBE": 3.41, "ωB97M-V": 3.33}, {"member": "GaN, at a surface Ga atom, with one top atom in four uncovered", "note": "Its own record lists a doubt. Its largest rise ends at a product far above its lowest. Its barrier is out of a deeper well, in which a ligand has passed to the surface.", "r²SCAN+rVV10": 1.06, "HSE06-D3(BJ)": 1.06, "rev-vdW-DF2": 0.99, "RPBE": 1.12, "ωB97M-V": 1.32}, {"member": "InN, at a surface In atom, with one top atom in four uncovered", "note": "Other bonds changed too, so its value isn't this step's."}], "agreement": {"margin": 0.03, "all methods but CCSD(T) on a cluster and RPBE": {"on_each_member's_sign": {"agree": 2, "disagree": 0}, "on_each_pair's_order": {"agree": 1, "disagree": 0}}, "all methods": {"on_each_member's_sign": {"agree": 2, "disagree": 0}, "on_each_pair's_order": {"agree": 1, "disagree": 0}}, "HSE06-D3(BJ) against r²SCAN+rVV10": {"on_each_member's_sign": {"agree": 2, "disagree": 0}, "on_each_pair's_order": {"agree": 1, "disagree": 0}, "mean_difference": -0.065, "mean_absolute_difference_as_percent_of_the_mean_size": 3.2, "mean_absolute_difference_in_changes_between_members_as_percent_of_their_mean_size": 6.7}, "rev-vdW-DF2 against r²SCAN+rVV10": {"on_each_member's_sign": {"agree": 2, "disagree": 0}, "on_each_pair's_order": {"agree": 1, "disagree": 0}, "mean_difference": -0.105, "mean_absolute_difference_as_percent_of_the_mean_size": 5.2, "mean_absolute_difference_in_changes_between_members_as_percent_of_their_mean_size": 3.6}, "ωB97M-V against r²SCAN+rVV10": {"on_each_member's_sign": {"agree": 2, "disagree": 0}, "on_each_pair's_order": {"agree": 1, "disagree": 0}, "mean_difference": 0.29, "mean_absolute_difference_as_percent_of_the_mean_size": 14.3, "mean_absolute_difference_in_changes_between_members_as_percent_of_their_mean_size": 3.1}, "RPBE against r²SCAN+rVV10": {"on_each_member's_sign": {"agree": 2, "disagree": 0}, "on_each_pair's_order": {"agree": 1, "disagree": 0}, "mean_difference": 0.23, "mean_absolute_difference_as_percent_of_the_mean_size": 11.3, "mean_absolute_difference_in_changes_between_members_as_percent_of_their_mean_size": 17.4}}}, {"quantity": "the largest rise on the whole way from the reactants to the products, any desorption included, in eV", "methods_and_checks": [{"for": ["4H-SiC, at a surface Si atom"], "about": "Plane-wave PAW DFT on slabs in the DFT code, with no zero-point terms. A learned potential proposed the structures, r²SCAN+rVV10 converged them, and any other method is a single point on those. This sort of step hasn't been checked against measurements. Where 17 of our saddles' energies from the gas were set against experiments, mostly for small molecules on silicon and metals, r²SCAN+rVV10 was off by 0.38 eV on average (70% of their mean size), and too low in 16. On the same structures the error was 0.30 eV (55%) in rev-vdW-DF2, 0.28 eV (51%) in RPBE. RPBE has no dispersion term, so can put a state that dispersion binds, as it does a large adsorbed molecule, far too high. The methods' agreement is therefore also counted without it. A value “on a cluster” is a hybrid's on the slab, corrected to the named method on a cluster that is cut from it, and so isn't independent of that hybrid's."}, {"for": ["GaN, at a surface Ga atom, with one top atom in four uncovered", "InN, at a surface In atom, with one top atom in four uncovered"], "about": "Plane-wave PAW DFT on slabs in the DFT code, with no zero-point terms. A learned potential proposed the structures, r²SCAN+rVV10 converged them, and any other method is a single point on those. This sort of step hasn't been checked against measurements. Where 17 of our saddles' energies from the gas were set against experiments, mostly for small molecules on silicon and metals, r²SCAN+rVV10 was off by 0.38 eV on average (70% of their mean size), and too low in 16. On the same structures the error was 0.30 eV (55%) in rev-vdW-DF2, 0.28 eV (51%) in RPBE. RPBE has no dispersion term, so can put a state that dispersion binds, as it does a large adsorbed molecule, far too high. The methods' agreement is therefore also counted without it."}], "members": [{"member": "4H-SiC, at a surface Si atom", "r²SCAN+rVV10": 3.01, "CCSD(T) on a cluster": 3.35, "HSE06-D3(BJ)": 2.88, "rev-vdW-DF2": 2.87, "RPBE": 3.52, "ωB97M-V": 3.33}, {"member": "GaN, at a surface Ga atom, with one top atom in four uncovered", "note": "Its own record lists a doubt. Its largest rise ends at a product far above its lowest. Its barrier is out of a deeper well, in which a ligand has passed to the surface.", "r²SCAN+rVV10": 1.63, "HSE06-D3(BJ)": 1.55, "rev-vdW-DF2": 1.42, "RPBE": 1.2, "ωB97M-V": 1.62}, {"member": "InN, at a surface In atom, with one top atom in four uncovered", "note": "Other bonds changed too, so its value isn't this step's."}], "agreement": {"margin": 0.03, "all methods but CCSD(T) on a cluster and RPBE": {"on_each_member's_sign": {"agree": 2, "disagree": 0}, "on_each_pair's_order": {"agree": 1, "disagree": 0}}, "all methods": {"on_each_member's_sign": {"agree": 2, "disagree": 0}, "on_each_pair's_order": {"agree": 1, "disagree": 0}}, "HSE06-D3(BJ) against r²SCAN+rVV10": {"on_each_member's_sign": {"agree": 2, "disagree": 0}, "on_each_pair's_order": {"agree": 1, "disagree": 0}, "mean_difference": -0.105, "mean_absolute_difference_as_percent_of_the_mean_size": 4.5, "mean_absolute_difference_in_changes_between_members_as_percent_of_their_mean_size": 3.6}, "rev-vdW-DF2 against r²SCAN+rVV10": {"on_each_member's_sign": {"agree": 2, "disagree": 0}, "on_each_pair's_order": {"agree": 1, "disagree": 0}, "mean_difference": -0.175, "mean_absolute_difference_as_percent_of_the_mean_size": 7.5, "mean_absolute_difference_in_changes_between_members_as_percent_of_their_mean_size": 5.1}, "ωB97M-V against r²SCAN+rVV10": {"on_each_member's_sign": {"agree": 2, "disagree": 0}, "on_each_pair's_order": {"agree": 1, "disagree": 0}, "mean_difference": 0.155, "mean_absolute_difference_as_percent_of_the_mean_size": 7.1, "mean_absolute_difference_in_changes_between_members_as_percent_of_their_mean_size": 23.9}, "RPBE against r²SCAN+rVV10": {"on_each_member's_sign": {"agree": 2, "disagree": 0}, "on_each_pair's_order": {"agree": 1, "disagree": 0}, "mean_difference": 0.04, "mean_absolute_difference_as_percent_of_the_mean_size": 20.3, "mean_absolute_difference_in_changes_between_members_as_percent_of_their_mean_size": 68.1}}}, {"quantity": "the saddle's energy from the gas, in eV", "methods_and_checks": [{"for": ["4H-SiC, at a surface Si atom"], "about": "Plane-wave PAW DFT on slabs in the DFT code, with no zero-point terms. A learned potential proposed the structures, r²SCAN+rVV10 converged them, and any other method is a single point on those. This sort of step hasn't been checked against measurements. Where 17 of our saddles' energies from the gas were set against experiments, mostly for small molecules on silicon and metals, r²SCAN+rVV10 was off by 0.38 eV on average (70% of their mean size), and too low in 16. On the same structures the error was 0.30 eV (55%) in rev-vdW-DF2, 0.28 eV (51%) in RPBE. RPBE has no dispersion term, so can put a state that dispersion binds, as it does a large adsorbed molecule, far too high. The methods' agreement is therefore also counted without it. A value “on a cluster” is a hybrid's on the slab, corrected to the named method on a cluster that is cut from it, and so isn't independent of that hybrid's."}, {"for": ["GaN, at a surface Ga atom, with one top atom in four uncovered", "InN, at a surface In atom, with one top atom in four uncovered"], "about": "Plane-wave PAW DFT on slabs in the DFT code, with no zero-point terms. A learned potential proposed the structures, r²SCAN+rVV10 converged them, and any other method is a single point on those. This sort of step hasn't been checked against measurements. Where 17 of our saddles' energies from the gas were set against experiments, mostly for small molecules on silicon and metals, r²SCAN+rVV10 was off by 0.38 eV on average (70% of their mean size), and too low in 16. On the same structures the error was 0.30 eV (55%) in rev-vdW-DF2, 0.28 eV (51%) in RPBE. RPBE has no dispersion term, so can put a state that dispersion binds, as it does a large adsorbed molecule, far too high. The methods' agreement is therefore also counted without it."}], "members": [{"member": "4H-SiC, at a surface Si atom", "r²SCAN+rVV10": 2.81, "CCSD(T) on a cluster": 3.1, "HSE06-D3(BJ)": 2.56, "rev-vdW-DF2": 2.67, "RPBE": 3.52, "ωB97M-V": 3.07}, {"member": "GaN, at a surface Ga atom, with one top atom in four uncovered", "note": "Its own record lists a doubt. Its largest rise ends at a product far above its lowest. Its barrier is out of a deeper well, in which a ligand has passed to the surface.", "r²SCAN+rVV10": 0.17, "HSE06-D3(BJ)": 0.01, "rev-vdW-DF2": 0.24, "RPBE": 1.2, "ωB97M-V": 0.38}, {"member": "InN, at a surface In atom, with one top atom in four uncovered", "note": "Its own record lists a doubt. Its largest rise ends at a product far above its lowest. Its barrier is out of a deeper well, in which a ligand has passed to the surface.", "r²SCAN+rVV10": 0.1, "HSE06-D3(BJ)": -0.04, "rev-vdW-DF2": 0.19, "RPBE": 1.0, "ωB97M-V": 0.32}], "agreement": {"margin": 0.03, "all methods but CCSD(T) on a cluster and RPBE": {"on_each_member's_sign": {"agree": 1, "disagree": 1, "too_close_to_tell": 1}, "on_each_pair's_order": {"agree": 3, "disagree": 0}}, "all methods": {"on_each_member's_sign": {"agree": 1, "disagree": 1, "too_close_to_tell": 1}, "on_each_pair's_order": {"agree": 3, "disagree": 0}}, "HSE06-D3(BJ) against r²SCAN+rVV10": {"on_each_member's_sign": {"agree": 1, "disagree": 1, "too_close_to_tell": 1}, "on_each_pair's_order": {"agree": 3, "disagree": 0}, "mean_difference": -0.183, "mean_absolute_difference_as_percent_of_the_mean_size": 17.9, "mean_absolute_difference_in_changes_between_members_as_percent_of_their_mean_size": 4.1}, "rev-vdW-DF2 against r²SCAN+rVV10": {"on_each_member's_sign": {"agree": 3, "disagree": 0}, "on_each_pair's_order": {"agree": 3, "disagree": 0}, "mean_difference": 0.00667, "mean_absolute_difference_as_percent_of_the_mean_size": 9.7, "mean_absolute_difference_in_changes_between_members_as_percent_of_their_mean_size": 8.5}, "ωB97M-V against r²SCAN+rVV10": {"on_each_member's_sign": {"agree": 3, "disagree": 0}, "on_each_pair's_order": {"agree": 3, "disagree": 0}, "mean_difference": 0.23, "mean_absolute_difference_as_percent_of_the_mean_size": 22.4, "mean_absolute_difference_in_changes_between_members_as_percent_of_their_mean_size": 1.8}, "RPBE against r²SCAN+rVV10": {"on_each_member's_sign": {"agree": 3, "disagree": 0}, "on_each_pair's_order": {"agree": 3, "disagree": 0}, "mean_difference": 0.88, "mean_absolute_difference_as_percent_of_the_mean_size": 85.7, "mean_absolute_difference_in_changes_between_members_as_percent_of_their_mean_size": 11.8}}}, {"quantity": "the adsorption energy, in eV", "methods_and_checks": [{"for": ["4H-SiC, at a surface Si atom"], "about": "Plane-wave PAW DFT on slabs in the DFT code, with no zero-point terms. A learned potential proposed the structures, r²SCAN+rVV10 converged them, and any other method is a single point on those. This sort of step hasn't been checked against measurements. Where 17 of our saddles' energies from the gas were set against experiments, mostly for small molecules on silicon and metals, r²SCAN+rVV10 was off by 0.38 eV on average (70% of their mean size), and too low in 16. On the same structures the error was 0.30 eV (55%) in rev-vdW-DF2, 0.28 eV (51%) in RPBE. RPBE has no dispersion term, so can put a state that dispersion binds, as it does a large adsorbed molecule, far too high. The methods' agreement is therefore also counted without it. A value “on a cluster” is a hybrid's on the slab, corrected to the named method on a cluster that is cut from it, and so isn't independent of that hybrid's."}, {"for": ["GaN, at a surface Ga atom, with one top atom in four uncovered", "InN, at a surface In atom, with one top atom in four uncovered"], "about": "Plane-wave PAW DFT on slabs in the DFT code, with no zero-point terms. A learned potential proposed the structures, r²SCAN+rVV10 converged them, and any other method is a single point on those. This sort of step hasn't been checked against measurements. Where 17 of our saddles' energies from the gas were set against experiments, mostly for small molecules on silicon and metals, r²SCAN+rVV10 was off by 0.38 eV on average (70% of their mean size), and too low in 16. On the same structures the error was 0.30 eV (55%) in rev-vdW-DF2, 0.28 eV (51%) in RPBE. RPBE has no dispersion term, so can put a state that dispersion binds, as it does a large adsorbed molecule, far too high. The methods' agreement is therefore also counted without it."}], "members": [{"member": "4H-SiC, at a surface Si atom", "r²SCAN+rVV10": -0.2, "CCSD(T) on a cluster": -0.25, "HSE06-D3(BJ)": -0.32, "rev-vdW-DF2": -0.2, "RPBE": 0.1, "ωB97M-V": -0.26}, {"member": "GaN, at a surface Ga atom, with one top atom in four uncovered", "note": "Its own record lists a doubt. Its largest rise ends at a product far above its lowest. Its barrier is out of a deeper well, in which a ligand has passed to the surface.", "r²SCAN+rVV10": -0.71, "HSE06-D3(BJ)": -0.84, "rev-vdW-DF2": -0.6, "RPBE": 0.11, "ωB97M-V": -0.8}, {"member": "InN, at a surface In atom, with one top atom in four uncovered", "note": "Its own record lists a doubt. Its largest rise ends at a product far above its lowest. Its barrier is out of a deeper well, in which a ligand has passed to the surface.", "r²SCAN+rVV10": -0.66, "HSE06-D3(BJ)": -0.79, "rev-vdW-DF2": -0.55, "RPBE": 0.05, "ωB97M-V": -0.76}], "agreement": {"margin": 0.03, "all methods but CCSD(T) on a cluster and RPBE": {"on_each_member's_sign": {"agree": 3, "disagree": 0}, "on_each_pair's_order": {"agree": 3, "disagree": 0}}, "all methods": {"on_each_member's_sign": {"agree": 0, "disagree": 3}, "on_each_pair's_order": {"agree": 1, "disagree": 1, "too_close_to_tell": 1}}, "HSE06-D3(BJ) against r²SCAN+rVV10": {"on_each_member's_sign": {"agree": 3, "disagree": 0}, "on_each_pair's_order": {"agree": 3, "disagree": 0}, "mean_difference": -0.127, "mean_absolute_difference_as_percent_of_the_mean_size": 24.2, "mean_absolute_difference_in_changes_between_members_as_percent_of_their_mean_size": 2.0}, "rev-vdW-DF2 against r²SCAN+rVV10": {"on_each_member's_sign": {"agree": 3, "disagree": 0}, "on_each_pair's_order": {"agree": 3, "disagree": 0}, "mean_difference": 0.0733, "mean_absolute_difference_as_percent_of_the_mean_size": 14.0, "mean_absolute_difference_in_changes_between_members_as_percent_of_their_mean_size": 21.6}, "ωB97M-V against r²SCAN+rVV10": {"on_each_member's_sign": {"agree": 3, "disagree": 0}, "on_each_pair's_order": {"agree": 3, "disagree": 0}, "mean_difference": -0.0833, "mean_absolute_difference_as_percent_of_the_mean_size": 15.9, "mean_absolute_difference_in_changes_between_members_as_percent_of_their_mean_size": 7.8}, "RPBE against r²SCAN+rVV10": {"on_each_member's_sign": {"agree": 0, "disagree": 3}, "on_each_pair's_order": {"agree": 1, "disagree": 1, "too_close_to_tell": 1}, "mean_difference": 0.61, "mean_absolute_difference_as_percent_of_the_mean_size": 116.6, "mean_absolute_difference_in_changes_between_members_as_percent_of_their_mean_size": 102.0}}}, {"quantity": "the reaction energy, in eV", "methods_and_checks": [{"for": ["4H-SiC, at a surface Si atom"], "about": "Plane-wave PAW DFT on slabs in the DFT code, with no zero-point terms. A learned potential proposed the structures, r²SCAN+rVV10 converged them, and any other method is a single point on those. This sort of step hasn't been checked against measurements. Where 17 of our saddles' energies from the gas were set against experiments, mostly for small molecules on silicon and metals, r²SCAN+rVV10 was off by 0.38 eV on average (70% of their mean size), and too low in 16. On the same structures the error was 0.30 eV (55%) in rev-vdW-DF2, 0.28 eV (51%) in RPBE. RPBE has no dispersion term, so can put a state that dispersion binds, as it does a large adsorbed molecule, far too high. The methods' agreement is therefore also counted without it. A value “on a cluster” is a hybrid's on the slab, corrected to the named method on a cluster that is cut from it, and so isn't independent of that hybrid's."}, {"for": ["GaN, at a surface Ga atom, with one top atom in four uncovered", "InN, at a surface In atom, with one top atom in four uncovered"], "about": "Plane-wave PAW DFT on slabs in the DFT code, with no zero-point terms. A learned potential proposed the structures, r²SCAN+rVV10 converged them, and any other method is a single point on those. This sort of step hasn't been checked against measurements. Where 17 of our saddles' energies from the gas were set against experiments, mostly for small molecules on silicon and metals, r²SCAN+rVV10 was off by 0.38 eV on average (70% of their mean size), and too low in 16. On the same structures the error was 0.30 eV (55%) in rev-vdW-DF2, 0.28 eV (51%) in RPBE. RPBE has no dispersion term, so can put a state that dispersion binds, as it does a large adsorbed molecule, far too high. The methods' agreement is therefore also counted without it."}], "members": [{"member": "4H-SiC, at a surface Si atom", "r²SCAN+rVV10": 1.15, "CCSD(T) on a cluster": 1.03, "HSE06-D3(BJ)": 0.84, "rev-vdW-DF2": 1.04, "RPBE": 1.42, "ωB97M-V": 1.09}, {"member": "GaN, at a surface Ga atom, with one top atom in four uncovered", "note": "Its own record lists a doubt. Its largest rise ends at a product far above its lowest. Its barrier is out of a deeper well, in which a ligand has passed to the surface.", "r²SCAN+rVV10": 0.07, "HSE06-D3(BJ)": -0.17, "rev-vdW-DF2": 0.09, "RPBE": 0.66, "ωB97M-V": -0.02}, {"member": "InN, at a surface In atom, with one top atom in four uncovered", "note": "Its own record lists a doubt. Its largest rise ends at a product far above its lowest. Its barrier is out of a deeper well, in which a ligand has passed to the surface.", "r²SCAN+rVV10": 0.02, "HSE06-D3(BJ)": -0.2, "rev-vdW-DF2": 0.05, "RPBE": 0.51, "ωB97M-V": -0.08}], "agreement": {"margin": 0.03, "all methods but CCSD(T) on a cluster and RPBE": {"on_each_member's_sign": {"agree": 1, "disagree": 2}, "on_each_pair's_order": {"agree": 2, "disagree": 0, "too_close_to_tell": 1}}, "all methods": {"on_each_member's_sign": {"agree": 1, "disagree": 2}, "on_each_pair's_order": {"agree": 2, "disagree": 0, "too_close_to_tell": 1}}, "HSE06-D3(BJ) against r²SCAN+rVV10": {"on_each_member's_sign": {"agree": 1, "disagree": 1, "too_close_to_tell": 1}, "on_each_pair's_order": {"agree": 2, "disagree": 0, "too_close_to_tell": 1}, "mean_difference": -0.257, "mean_absolute_difference_as_percent_of_the_mean_size": 62.1, "mean_absolute_difference_in_changes_between_members_as_percent_of_their_mean_size": 8.0}, "rev-vdW-DF2 against r²SCAN+rVV10": {"on_each_member's_sign": {"agree": 2, "disagree": 0, "too_close_to_tell": 1}, "on_each_pair's_order": {"agree": 3, "disagree": 0}, "mean_difference": -0.02, "mean_absolute_difference_as_percent_of_the_mean_size": 12.9, "mean_absolute_difference_in_changes_between_members_as_percent_of_their_mean_size": 12.4}, "ωB97M-V against r²SCAN+rVV10": {"on_each_member's_sign": {"agree": 1, "disagree": 0, "too_close_to_tell": 2}, "on_each_pair's_order": {"agree": 3, "disagree": 0}, "mean_difference": -0.0833, "mean_absolute_difference_as_percent_of_the_mean_size": 20.2, "mean_absolute_difference_in_changes_between_members_as_percent_of_their_mean_size": 3.5}, "RPBE against r²SCAN+rVV10": {"on_each_member's_sign": {"agree": 2, "disagree": 0, "too_close_to_tell": 1}, "on_each_pair's_order": {"agree": 3, "disagree": 0}, "mean_difference": 0.45, "mean_absolute_difference_as_percent_of_the_mean_size": 108.9, "mean_absolute_difference_in_changes_between_members_as_percent_of_their_mean_size": 28.3}}}]}